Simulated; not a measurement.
{"formula": "Ca2RhGa6", "space_group": "C2/m", "property": "relaxed structure and formation energy", "method": {"name": "r²SCAN", "program": "dft", "known_error": "On alloys and other crystals with few anions or none in our tests, it missed measured formation enthalpies by 0.05 eV per atom and volumes by 1.5% on average. Its competing phases and elements may have used any of our builds. Put on one zero, their energies agreed within 0.13 meV per atom in nine of ten, but about one magnetic run in fifty ended in another state."}, "notes": ["A learned potential took the relaxation's first steps, and DFT finished it. No distortion of lower symmetry was looked for, except any that an order of spins or orbitals brings, so the crystal may be unstable against one.", "The hull is built from a list of measured and predicted phases of these elements, in the same method. Most of those were relaxed by a learned potential and then loosely by DFT, which in a few left the potential's cell as it was.", "In our tests the cohesive energies of 22 transition metals missed by 0.4 eV per atom on average, and a compound carries its elements' errors in proportion.", "The states at the Fermi level are averaged over about 0.1 eV.", "A label such as Ga1 counts that element's sites, in the structure's order.", "The formation energy is relative to fcc Ca, fcc Rh and α-Ga.", "Our list of phases has no other structure of this formula, so none was compared."], "structure": {"cell": {"a": 10.147, "b": 5.756, "c": 5.999, "beta": 106.13}, "sites": [["Ca", "4i", 0.3536, 0, 0.1469], ["Rh", "2a", 0, 0, 0], ["Ga", "4i", 0.1187, 0, 0.683], ["Ga", "8j", 0.1323, 0.2712, 0.3299]], "relaxed_in": "r²SCAN", "before_relaxation": {"source": "a calculated one from the Alexandria database", "space_group": "C2/m", "cell": {"a": 10.335, "b": 5.846, "c": 5.987, "beta": 106.15}, "sites": [["Ca", "4i", 0.3545, 0, 0.1519], ["Rh", "2a", 0, 0, 0], ["Ga", "4i", 0.121, 0, 0.6849], ["Ga", "8j", 0.1315, 0.2719, 0.3286]]}}, "values": {"formation_energy_eV_per_atom": -0.542, "energy_above_hull_meV_per_atom": 69, "cohesive_energy_eV_per_atom": 3.5, "band_gap_eV": 0.0, "states_at_fermi_level_per_eV_per_atom": 0.24, "unenhanced_sommerfeld_coefficient_mJ_per_K2_per_mol_of_atoms": 0.57, "density_g_per_cm3": 5.93, "volume_Å3_per_atom": 18.7, "magnetic_order": "none", "dimensions_of_bonding": 3, "is_polar": false, "nearest_neighbours_Å": {"Rh–Ga": 2.52, "Ca–Ga": 3.03}, "neighbours": {"Ca": "11 Ga at 3.03 to 3.37 Å, 3 Rh (1 at 3.45 and 2 at 3.46 Å) and 2 Ca at 3.71 Å", "Rh": "6 Ga (2 at 2.52 and 4 at 2.58 Å) and 6 Ca (2 at 3.45 and 4 at 3.46 Å)", "Ga1": "1 Rh at 2.52 Å, 7 Ga at 2.67 to 2.97 Å and 3 Ca (2 at 3.04 and 1 at 3.12 Å)", "Ga2": "1 Rh at 2.58 Å, 6 Ga at 2.63 to 3.12 Å and 4 Ca at 3.03 to 3.37 Å"}, "lowest_mixture_of_other_formulas": [{"formula": "Ca2Rh3Ga9", "space_group": "C2/c", "share_of_atoms": 0.518, "formation_energy_eV_per_atom": -0.653, "structure_is_from": "Alexandria"}, {"formula": "CaGa2", "space_group": "P6_3/mmc", "share_of_atoms": 0.389, "formation_energy_eV_per_atom": -0.601, "structure_is_from": "the Materials Project"}, {"formula": "CaGa4", "space_group": "I4/mmm", "share_of_atoms": 0.093, "formation_energy_eV_per_atom": -0.422, "structure_is_from": "the Materials Project"}], "energy_above_that_mixture_meV_per_atom": 69}, "notes_on_the_results": {"notes": ["No lower state came from starting with parallel or opposed spins."]}, "run_times": {"relaxation_and_ground_state": ["The learned potential PET-MAD, first guess at the structure, which DFT may not use (9 atoms): 18 s on 4 vCPUs (AMD EPYC).", "r²SCAN single point, 7 runs (9 atoms): from 12 s (180 k-points, light settings) to 23 s (180 k-points, spin-polarised, light settings) on 4 vCPUs (AMD EPYC), summing to 1.8 min.", "r²SCAN single point, 6 runs: from 10 s (9 atoms, 540 k-points) to 17 s (18 atoms, 108 k-points, spin-polarised, light settings) on 16 vCPUs, summing to 77 s.", "r²SCAN relaxation, 2 runs (9 atoms): 12 s (240 k-points, 5 steps) and 17 s (540 k-points, 4 steps) on 16 vCPUs (AMD EPYC).", "r²SCAN single point with band energies (9 atoms, 288 k-points, bands at 375 k-points): 12 s on 16 vCPUs (AMD EPYC).", "Together these used 40 vCPU-minutes."]}}